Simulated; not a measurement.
{"formula": "Nb2SiTe4", "space_group": "P2_1/c", "property": "self-trapping of a carrier as a small polaron", "of": {"carrier": "electron"}, "method": {"name": "r²SCAN+rVV10 supercell at one k-point, searched from several distortions in PBEsol, with the carrier's self-interaction avoided by taking its energy from an orbital of the distorted, neutral cell and its forces from a run with a twentieth of it", "program": "VASP 6.6.1, with our DFT code for the permittivities", "known_error": "In 34 cases in oxides and halides, of which only three were free holes, it agreed with measurement on whether a carrier traps itself."}, "notes": ["A starting distortion around a single atom was calculated for Nb, and for no other element.", "Only a few of the crystal's bonds and sites were distorted, so a trap elsewhere isn't ruled out.", "The values leave out spin–orbit coupling."], "caution": "The crystal's structure or ground state is in some doubt; see the notes after the results.", "values": {"trapping_energy_eV": 0.0}, "structure": {"cell": {"a": 6.36, "b": 7.924, "c": 15.003, "beta": 106.88}, "sites": [["Nb", "4e", 0.1466, 0.0367, 0.2497], ["Nb", "4e", 0.3536, 0.7124, 0.2501], ["Si", "4e", 0.2499, 0.1255, 0.7503], ["Te", "4e", 0.0631, 0.2347, 0.881], ["Te", "4e", 0.1156, 0.733, 0.8808], ["Te", "4e", 0.3845, 0.5176, 0.6188], ["Te", "4e", 0.4362, 0.017, 0.6193]], "relaxed_in": "r²SCAN+rVV10", "starting_structure": "a calculated one from the Materials Project"}, "ground_state": {"method": "r²SCAN+rVV10", "program": "our DFT code", "energy_above_hull_meV_per_atom": 0, "magnetic_order": "none"}, "notes_on_the_results": {"notes": ["The supercell has 56 atoms, and its images lie 10.2 Å apart. In that cell, at one mean-value k-point, away from Γ, VASP relaxed three starting distortions with PBEsol, in which none bound the electron, and then the likeliest of them with r²SCAN+rVV10. In r²SCAN+rVV10, at that k-point, the undistorted cell's lowest empty orbital is 64% on Nb, 29% on Te and 7% on Si, counting only what lies within spheres about the atoms, which would miss much of it if it is s-like.", "No self-trapped electron was found. From the likeliest starting structure it spread too far to count as localised in both functionals, even when the forces that it exerts on the atoms were artificially increased. So the trapping energy is given as 0. A large polaron, wider than the cell, isn't ruled out.", "The remaining notes are on the crystal's structure and ground state.", "The ground state's band edges weren't searched for again with spin–orbit coupling, so its gap with that may be too wide.", "In r²SCAN+rVV10, a gap as narrow as this crystal's is often half the real one, or less."]}, "run_times": {"this_property": ["Our DFT code, r²SCAN single point (28 atoms, 18 k-points): 20 s on 4 vCPUs (AMD EPYC).", "Our DFT code, r²SCAN single point (28 atoms, 60 k-points): 23 s on 16 vCPUs (AMD EPYC).", "Our DFT code, r²SCAN single point with band energies, 2 runs (28 atoms, 36 k-points): 29 s (bands at 26 k-points) and 50 s (bands at 92 k-points) on 16 vCPUs (AMD EPYC).", "Our DFT code, r²SCAN DFPT permittivity and Born charges with their ground state (28 atoms, 18 k-points): 17 min on 16 vCPUs (AMD EPYC).", "Our DFT code, r²SCAN DFPT Γ-point phonons with their ground state (28 atoms, 18 k-points): 2.8 h on 16 vCPUs (AMD EPYC)."]}}